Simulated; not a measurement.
{"formula": "BaCaCoF6", "space_group": "P-31c", "property": "Bader charges", "method": {"name": "r²SCAN+U (U = 2.3 eV on Co), with Bader's analysis of the density", "program": "our DFT code", "known_error": "In our tests on over 100 crystals, our DFT code's and VASP's mean charges of an element differed by 0.01 e in the median, and by about 0.3 e at most, in perchlorates, where our DFT code's match a calculation with all the electrons."}, "notes": ["A Bader charge is not an oxidation state: in a salt it's usually smaller, and in an alloy it also counts how the atoms share the space.", "Our own script averages the atoms' charges, and gives any maximum of the density on a bond between two like atoms of a non-metal or metalloid to those atoms.", "The remaining notes are on the crystal's structure and ground state.", "In our tests on five chlorides and bromides, the gap in r²SCAN with a U was up to 1.5 eV too narrow. We have tested no fluoride, whose gap may be several eV too narrow.", "r²SCAN+U can choose the wrong magnetic order, or give one to a crystal that really has none."], "caution": "The crystal's structure or ground state is in some doubt; see the notes after the results.", "values": {"mean_charges_e": {"Ba": 1.76, "Ca": 1.67, "Co": 1.54, "F": -0.83}, "mean_basin_volumes_Å3": {"Ba": 26.6, "Ca": 11.7, "Co": 9.3, "F": 17.2}}, "structure": {"cell": {"a": 5.691, "c": 10.96}, "sites": [["Ba", "2b", 0, 0, 0], ["Ca", "2c", "1/3", "2/3", 0.25], ["Co", "2d", "2/3", "1/3", 0.25], ["F", "12i", 0.0252, 0.3758, 0.6456]], "relaxed_in": "r²SCAN+U (U = 2.3 eV on Co)", "starting_structure": "a calculated one from the Alexandria database"}, "ground_state": {"method": "r²SCAN+U", "program": "our DFT code", "energy_above_hull_meV_per_atom": 75, "magnetic_order": "ferromagnetic", "kind_of_order_is_decided_in_this_method": false}, "notes_on_the_results": {"notes": ["The remaining notes are on the crystal's structure and ground state.", "The magnetic order is undecided, since the lowest states are too close to rank with confidence."]}, "run_times": {"this_property": ["Our DFT code, r²SCAN+U single point with Bader charges (18 atoms, 196 k-points, spin-polarised): 30 s on 16 vCPUs (AMD EPYC)."]}}